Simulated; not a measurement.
{"formula": "LaZrAl4", "space_group": "F-43m", "property": "electric field gradients and quadrupole couplings", "method": {"name": "r²SCAN", "program": "dft", "known_error": "In our tests on 74 crystals, 83 quadrupole couplings of various elements lay typically 10% from the measured ones, and within 25% four times in five, though small ones can be far off."}, "notes": ["The gradients are for atoms at rest. Vzz is the tensor's principal value of largest size. A coupling is the size of eQVzz/h, for the isotope's tabulated quadrupole moment Q (Stone, IAEA, INDC(NDS)-0833, 2021)."], "structure": {"cell": {"a": 7.842}, "sites": [["La", "4a", 0, 0, 0], ["Zr", "4c", 0.25, 0.25, 0.25], ["Al", "16e", 0.6247, 0.6247, 0.6247]], "relaxed_in": "r²SCAN", "starting_structure": "a calculated one from the Alexandria database"}, "values": {"sites": {"La": {"Vzz_1e21_V_per_m2": 0.0}, "Zr": {"Vzz_1e21_V_per_m2": 0.0}, "Al": {"Vzz_1e21_V_per_m2": 0.97, "asymmetry": 0.0, "Vzz_axis": "along ⟨111⟩", "isotope": "27Al", "quadrupole_coupling_size_MHz": 3.44, "highest_NQR_line_MHz": 1.03}}}, "ground_state": {"method": "r²SCAN", "program": "dft", "energy_above_hull_meV_per_atom": 119, "magnetic_order": "none"}, "notes_on_the_results": {"notes": ["Among the atoms of Al, Vzz lies along 4 different directions.", "By Löwdin's projections, Al's p orbital along the axis of Vzz holds 0.66 electrons, and the two across it 0.80 each on average. These counts move charge from anions to cations, so they compare only between sites with like neighbours, and to about 0.03 electron. In our tests an imbalance of under 0.2 electron followed the gradient poorly."]}, "run_times": {"this_property": ["r²SCAN single point with electric field gradients, 2 runs (6 atoms): 17 s (12×12×12 k-mesh) and 25 s (15×15×15 k-mesh) on 4 vCPUs (Intel Xeon).", "r²SCAN single point (6 atoms, 9×9×9 k-mesh): 5 s on 4 vCPUs (AMD EPYC).", "Together these used 3.1 vCPU-minutes."]}}